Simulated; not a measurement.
{"formula": "La2PdZn3Ga4", "space_group": "P-4m2", "property": "electric field gradients and quadrupole couplings", "method": {"name": "r²SCAN", "program": "our DFT code", "known_error": "In our tests on 74 crystals, 83 quadrupole couplings of various elements lay typically 10% from the measured ones, and within 25% four times in five, though small ones can be far off."}, "notes": ["The gradients are for atoms at rest. Vzz is the tensor's principal value of largest size. A coupling is the size of eQVzz/h, for the isotope's tabulated quadrupole moment Q (Stone, IAEA, INDC(NDS)-0833, 2021). A site's number counts its element's sites in the structure's order.", "The gradient at Pd is what is left of large parts that cancel. In our repeats of gradients over 0.3 × 10²¹ V/m² that passed our other checks, our DFT code's and VASP's sizes differed by over a quarter at 3 of 36 sites of Pd and 12 of 55 of Pt."], "caution": "Some of these results are doubtful; see the notes after them.", "values": {"sites": {"La": {"Vzz_1e21_V_per_m2": 4.06, "asymmetry": 0.69, "isotope": "139La", "quadrupole_coupling_size_MHz": 20.2, "highest_NQR_line_MHz": 4.12}, "Pd": {"Vzz_1e21_V_per_m2": -1.29, "asymmetry": 0.0, "isotope": "105Pd", "quadrupole_coupling_size_MHz": 20.6, "highest_NQR_line_MHz": 6.18}, "Zn1": {"Vzz_1e21_V_per_m2": -1.67, "asymmetry": 0.0, "isotope": "67Zn", "quadrupole_coupling_size_MHz": 4.92, "highest_NQR_line_MHz": 1.47}, "Zn2": {"Vzz_1e21_V_per_m2": 0.49, "asymmetry": 0.54, "isotope": "67Zn", "quadrupole_coupling_size_MHz": 1.43, "highest_NQR_line_MHz": 0.409}, "Ga1": {"Vzz_1e21_V_per_m2": -7.72, "asymmetry": 0.0, "Vzz_axis": "along c", "isotope": "69Ga", "quadrupole_coupling_size_MHz": 31.9, "highest_NQR_line_MHz": 16.0}, "Ga2": {"Vzz_1e21_V_per_m2": -6.87, "asymmetry": 0.0, "Vzz_axis": "along c", "isotope": "69Ga", "quadrupole_coupling_size_MHz": 28.4, "highest_NQR_line_MHz": 14.2}, "Ga3": {"Vzz_1e21_V_per_m2": 1.82, "asymmetry": 0.81, "Vzz_axis": "along c (towards a neighbouring Zn)", "isotope": "69Ga", "quadrupole_coupling_size_MHz": 7.53, "highest_NQR_line_MHz": 4.16}}}, "structure": {"cell": {"a": 4.318, "c": 10.476}, "sites": [["La", "2g", 0, 0.5, 0.2491], ["Pd", "1a", 0, 0, 0], ["Zn", "1b", 0.5, 0.5, 0], ["Zn", "2g", 0, 0.5, 0.6334], ["Ga", "1c", 0.5, 0.5, 0.5], ["Ga", "1d", 0, 0, 0.5], ["Ga", "2g", 0, 0.5, 0.8719]], "relaxed_in": "r²SCAN", "starting_structure": "a calculated one from the Alexandria database"}, "ground_state": {"method": "r²SCAN", "program": "our DFT code", "energy_above_hull_meV_per_atom": 32, "magnetic_order": "none"}, "notes_on_the_results": {"notes": ["By Löwdin's projections, Ga1's p orbital along the axis of Vzz holds 1.04 electrons, and the two across it 0.79 each on average; Ga2's p orbital along the axis of Vzz holds 1.02 electrons, and the two across it 0.79 each on average; Ga3's p orbital along the axis of Vzz holds 0.91 electrons, and the two across it 0.92 each on average. These counts move charge from anions to cations, so they compare only between sites with like neighbours, and to about 0.03 electron. In our tests such counts followed large changes of a gradient, but not always those of about 10%.", "At La, Pd, Zn1 and Zn2, a coarser mesh of k-points may change the gradient by up to a quarter, or by 0.04 × 10²¹ V/m² where it is small.", "Where the asymmetry is near 1, Vzz's sign and axis say little."]}, "run_times": {"this_property": ["Our DFT code, r²SCAN single point with electric field gradients (10 atoms, 2,000 k-points): 26 s on 16 vCPUs (AMD EPYC).", "Our DFT code, r²SCAN single point with electric field gradients (10 atoms, 968 k-points): 60 s on 4 vCPUs (AMD EPYC).", "Our DFT code, r²SCAN single point (10 atoms, 432 k-points): 42 s on 4 vCPUs (AMD EPYC).", "Together these used 14 vCPU-minutes."]}}